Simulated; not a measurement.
{"formula": "CuGeO3", "space_group": "Pmma", "property": "an insulator's onset of absorption, refractive index and limiting solar efficiency", "method": {"name": "an absorption spectrum, starting from the crystal as relaxed in r²SCAN+rVV10", "program": "dft", "settings": {"gap": "own", "wavelength": 589, "thickness": 500}, "run_in": "r²SCAN+rVV10", "by_quantity": ["optical gap: r²SCAN+rVV10 with independent particles and r²SCAN+rVV10's gap, where absorption reaches 1 per μm; by direct transitions alone, 0.35 eV above the indirect gap", "birefringence: r²SCAN+rVV10 with independent particles and r²SCAN+rVV10's gap, at long wavelengths; in size", "electronic permittivity: r²SCAN+rVV10 with independent particles and r²SCAN+rVV10's gap; a mean over directions", "refractive index: r²SCAN+rVV10 with independent particles and r²SCAN+rVV10's gap, at long wavelengths; a mean over directions"], "in_general": "Direct transitions are summed as independent particles, usually on r²SCAN's bands, and all are moved by one shift to the chosen gap. Excitons, local fields, phonons and spin–orbit coupling are left out. Abbe numbers are typically a quarter too high, and absorption near the edge is often only half the measured. The DFT code gives the shifted dielectric function and the gap's transitions, from few k-points, since it interpolates by k·p theory. Our own scripts work out the absorption, indices, Kane energy and a film's limiting efficiency under NREL's ASTM G173 spectrum."}, "notes": ["In a magnet one shift for all transitions is crude, and those within an ion's own shell, which colour many such crystals, are missing."], "values": {"photon_energy_at_which_absorption_reaches_1_per_μm_in_eV": "2.0 (by direct transitions alone, 0.35 eV above the indirect gap)", "height_of_the_onset_of_absorption_above_the_band_gap_in_eV": 0.35, "Kane_energy_of_the_transition_across_the_least_direct_gap_in_eV": null, "spread_of_the_onset_of_absorption_between_polarisations_in_eV": 0.03, "absorption_coefficient_at_589_nm_in_per_μm": 17.64, "limiting_solar_efficiency_of_a_film_500_nm_thick_in_%": 17.7, "refractive_index_at_589_nm": 2.32, "refractive_index_at_589_nm_if_that_lies_below_the_direct_gap": null, "long-wave_refractive_index_by_independent_particles": 2.06, "electronic_permittivity_by_independent_particles": 4.26, "birefringence_at_589_nm": 0.489, "birefringence_at_589_nm_if_that_lies_below_the_direct_gap": null, "long-wave_birefringence_by_independent_particles": 0.223, "Abbe_number": null}, "structure": {"cell": {"a": 8.23, "b": 2.947, "c": 4.819}, "sites": [["Cu", "2a", 0, 0, 0], ["Ge", "2f", 0.25, 0.5, 0.4337], ["O", "2e", 0.25, 0, 0.6403], ["O", "4j", 0.0776, 0.5, 0.2222]], "relaxed_in": "r²SCAN+rVV10", "starting_structure": "a measured one from the Crystallography Open Database"}, "notes_on_the_results": {"notes": ["Optical spectrum by independent particles, in the DFT code with r²SCAN+rVV10, without excitons, local fields, phonons or spin–orbit coupling. The least direct gap is the same as in r²SCAN+rVV10, 1.96 eV. The band gap in r²SCAN+rVV10 is 1.65 eV, and without phonons nothing is absorbed between the two.", "The transition across r²SCAN+rVV10's least direct gap is forbidden or nearly so: its Kane energy 2|p|²/m is under 0.01 eV. No transition at that point up to 3.0 eV higher has a mean Kane energy of 1 eV. But absorption is strong just above that gap, from transitions at other k-points, so this one doesn't describe the edge, which is given no Kane energy.", "Averaged over polarisations, absorption reaches 1 per μm (10⁴ cm⁻¹) at 2.00 eV, which is 0.35 eV above the band gap of 1.65 eV, and 10 per μm at 2.04 eV. At 589 nm (2.10 eV) it is 18 per μm.", "The polarisations' onsets lie close together: their spread, from where one reaches 1 per μm to where all do, is 0.03 eV.", "Up to 9 eV, the mean ε₂ has peaks of 2.6 at 2.1 eV, 0.87 at 3.5 eV, 3.5 at 4.7 eV and 2.3 at 6.5 eV.", "With the ions held, the mean permittivity is 4.26 in the static limit, for a long-wave index of 2.06 and a birefringence of 0.223. At 589 nm the mean refractive index is 2.32 (2.13 along a, 2.62 along b and 2.39 along c), with a birefringence of 0.489. That photon's energy lies above the direct gap, so the index there is the real part of a complex one, and can change fast with the wavelength. The mean index doesn't rise from 656 nm to 486, where it is 2.37 and 1.88, so it has no Abbe number.", "Sunlight (AM1.5G) offers 24.0 mA/cm² above the band gap of 1.65 eV, of which a film 500 nm thick on a mirror, with no reflection at its front, absorbs 14.3. With only the radiative loss of a perfect absorber with that gap, the film's efficiency would be 17.7%."]}, "run_times": {"this_calculation": ["r²SCAN+rVV10 single point with independent-particle optics, 2 runs (20 atoms, 180 k-points, spin-polarised): 24 s (1 k-point for the optics, 28 empty bands) and 5.2 min (54 empty bands) on 16 vCPUs."]}}